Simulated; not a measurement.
{"series": "The ions of MoCp₃₋ₙHₙ, in the gas", "what_changes": "the number of Cp ligands that H replaces, n", "about": "These values are gathered from the members' own records, and the series may have further members that aren't given here. A pair of members is compared in the methods that have both. The methods disagree on it if two put it in opposite orders, each by more than any stated margin, and it's otherwise too close to tell if one is within that margin. Signs are counted likewise. A percentage is null where the mean size is within the margin. Agreement between methods doesn't show that they're right.", "quantities": [{"quantity": "the vertical ionisation energy, in eV", "methods_and_checks": ["Single points in PySCF, in a triple-zeta basis with diffuse functions (quadruple zeta for CCSD(T)), on ωB97X-D3(BJ) structures, with a shared spin–orbit shift and, unless the value is vertical, zero-point energy. A member may never have been made. The check that follows covers only the members that are marked as within it. On 24 measured vertical ionisation energies of transition metals' compounds (d⁰ and d¹⁰ halides and oxides, metallocenes and two carbonyls), ωB97M-V is off by a mean of 0.22 eV (2.3%), which passes the limit of 5% that was set beforehand, as do its trends."], "members": [{"member": "MoCp2H", "ωB97M-V": 6.17, "PBE0-D3(BJ)": 6.12, "r²SCAN-D4": 6.15, "B2GP-PLYP-D3(BJ)": 6.22}, {"member": "MoCpH2", "ωB97M-V": 7.81, "PBE0-D3(BJ)": 7.79, "r²SCAN-D4": 7.76, "B2GP-PLYP-D3(BJ)": 7.73, "CCSD(T)": 7.81}, {"member": "MoH3", "ωB97M-V": 8.85, "PBE0-D3(BJ)": 8.93, "r²SCAN-D4": 8.95, "B2GP-PLYP-D3(BJ)": 8.87, "CCSD(T)": 8.86}], "agreement": {"margin": 0.05, "all methods": {"on_each_member's_sign": {"agree": 3, "disagree": 0}, "on_each_pair's_order": {"agree": 3, "disagree": 0}}, "PBE0-D3(BJ) against ωB97M-V": {"on_each_member's_sign": {"agree": 3, "disagree": 0}, "on_each_pair's_order": {"agree": 3, "disagree": 0}, "mean_difference": 0.00333, "mean_absolute_difference_as_percent_of_the_mean_size": 0.7, "mean_absolute_difference_in_changes_between_members_as_percent_of_their_mean_size": 4.9}, "r²SCAN-D4 against ωB97M-V": {"on_each_member's_sign": {"agree": 3, "disagree": 0}, "on_each_pair's_order": {"agree": 3, "disagree": 0}, "mean_difference": 0.01, "mean_absolute_difference_as_percent_of_the_mean_size": 0.7, "mean_absolute_difference_in_changes_between_members_as_percent_of_their_mean_size": 5.6}, "B2GP-PLYP-D3(BJ) against ωB97M-V": {"on_each_member's_sign": {"agree": 3, "disagree": 0}, "on_each_pair's_order": {"agree": 3, "disagree": 0}, "mean_difference": -0.00333, "mean_absolute_difference_as_percent_of_the_mean_size": 0.7, "mean_absolute_difference_in_changes_between_members_as_percent_of_their_mean_size": 4.9}, "CCSD(T) against ωB97M-V": {"on_each_member's_sign": {"agree": 2, "disagree": 0}, "on_each_pair's_order": {"agree": 1, "disagree": 0}, "mean_difference": 0.005, "mean_absolute_difference_as_percent_of_the_mean_size": 0.1, "mean_absolute_difference_in_changes_between_members_as_percent_of_their_mean_size": 1.0}}}, {"quantity": "the adiabatic ionisation energy, in eV", "methods_and_checks": ["Single points in PySCF, in a triple-zeta basis with diffuse functions (quadruple zeta for CCSD(T)), on ωB97X-D3(BJ) structures, with a shared spin–orbit shift and, unless the value is vertical, zero-point energy. A member may never have been made. Each ion has the lowest form that any start reached. Other isomers weren't searched for, and may lie lower. The check that follows covers only the members that are marked as within it. On 23 measured adiabatic ionisation energies of transition metals' compounds (small oxides, carbonyls, Cp compounds and three monofluorides), ωB97M-V is off by a mean of 0.22 eV (2.9%), which passes the limit of 5% that was set beforehand, as do its trends."], "members": [{"member": "MoCp2H", "ωB97M-V": 6.02, "PBE0-D3(BJ)": 5.99, "r²SCAN-D4": 6.0, "B2GP-PLYP-D3(BJ)": 6.08}, {"member": "MoCpH2", "note": "MoCpH2⁺ has 1 new H–H contact at a bonding distance (0.88 Å). So this value isn't comparable with an intact ion's. ", "ωB97M-V": 6.64, "PBE0-D3(BJ)": 6.62, "r²SCAN-D4": 6.75, "B2GP-PLYP-D3(BJ)": 6.56, "CCSD(T)": 6.69}, {"member": "MoH3", "note": "MoH3⁺ has 1 new H–H contact at a bonding distance (0.78 Å). So this value isn't comparable with an intact ion's.", "ωB97M-V": 7.5, "PBE0-D3(BJ)": 7.54, "r²SCAN-D4": 7.73, "B2GP-PLYP-D3(BJ)": 7.45, "CCSD(T)": 7.48}], "agreement": {"margin": 0.05, "all methods": {"on_each_member's_sign": {"agree": 3, "disagree": 0}, "on_each_pair's_order": {"agree": 3, "disagree": 0}}, "PBE0-D3(BJ) against ωB97M-V": {"on_each_member's_sign": {"agree": 3, "disagree": 0}, "on_each_pair's_order": {"agree": 3, "disagree": 0}, "mean_difference": -0.00333, "mean_absolute_difference_as_percent_of_the_mean_size": 0.4, "mean_absolute_difference_in_changes_between_members_as_percent_of_their_mean_size": 4.7}, "r²SCAN-D4 against ωB97M-V": {"on_each_member's_sign": {"agree": 3, "disagree": 0}, "on_each_pair's_order": {"agree": 3, "disagree": 0}, "mean_difference": 0.107, "mean_absolute_difference_as_percent_of_the_mean_size": 1.8, "mean_absolute_difference_in_changes_between_members_as_percent_of_their_mean_size": 16.9}, "B2GP-PLYP-D3(BJ) against ωB97M-V": {"on_each_member's_sign": {"agree": 3, "disagree": 0}, "on_each_pair's_order": {"agree": 3, "disagree": 0}, "mean_difference": -0.0233, "mean_absolute_difference_as_percent_of_the_mean_size": 0.9, "mean_absolute_difference_in_changes_between_members_as_percent_of_their_mean_size": 9.5}, "CCSD(T) against ωB97M-V": {"on_each_member's_sign": {"agree": 2, "disagree": 0}, "on_each_pair's_order": {"agree": 1, "disagree": 0}, "mean_difference": 0.015, "mean_absolute_difference_as_percent_of_the_mean_size": 0.5, "mean_absolute_difference_in_changes_between_members_as_percent_of_their_mean_size": 8.1}}}, {"quantity": "the adiabatic electron affinity, in eV", "methods_and_checks": ["Single points in PySCF, in a triple-zeta basis with diffuse functions (quadruple zeta for CCSD(T)), on ωB97X-D3(BJ) structures, with a shared spin–orbit shift and, unless the value is vertical, zero-point energy. A member may never have been made. Each ion has the lowest form that any start reached. Other isomers weren't searched for, and may lie lower. The check that follows covers only the members that are marked as within it. On 36 measured adiabatic electron affinities of transition metals' compounds (mostly oxides and carbonyls, with only two halides), ωB97M-V is off by a mean of 0.20 eV (9.8%), which passes the limit of 12% that was set beforehand, as do its trends."], "members": [{"member": "MoCp2H", "ωB97M-V": 0.58, "PBE0-D3(BJ)": 0.57, "r²SCAN-D4": 0.61, "B2GP-PLYP-D3(BJ)": 0.81}, {"member": "MoCpH2", "ωB97M-V": 1.11, "PBE0-D3(BJ)": 1.07, "r²SCAN-D4": 1.13, "B2GP-PLYP-D3(BJ)": 1.04, "CCSD(T)": 1.16}, {"member": "MoH3", "ωB97M-V": 1.15, "PBE0-D3(BJ)": 1.11, "r²SCAN-D4": 1.07, "B2GP-PLYP-D3(BJ)": 1.06, "CCSD(T)": 1.21}], "agreement": {"margin": 0.05, "all methods": {"on_each_member's_sign": {"agree": 3, "disagree": 0}, "on_each_pair's_order": {"agree": 2, "disagree": 0, "too_close_to_tell": 1}}, "PBE0-D3(BJ) against ωB97M-V": {"on_each_member's_sign": {"agree": 3, "disagree": 0}, "on_each_pair's_order": {"agree": 2, "disagree": 0, "too_close_to_tell": 1}, "mean_difference": -0.03, "mean_absolute_difference_as_percent_of_the_mean_size": 3.2, "mean_absolute_difference_in_changes_between_members_as_percent_of_their_mean_size": 5.3}, "r²SCAN-D4 against ωB97M-V": {"on_each_member's_sign": {"agree": 3, "disagree": 0}, "on_each_pair's_order": {"agree": 2, "disagree": 0, "too_close_to_tell": 1}, "mean_difference": -0.01, "mean_absolute_difference_as_percent_of_the_mean_size": 4.6, "mean_absolute_difference_in_changes_between_members_as_percent_of_their_mean_size": 19.3}, "B2GP-PLYP-D3(BJ) against ωB97M-V": {"on_each_member's_sign": {"agree": 3, "disagree": 0}, "on_each_pair's_order": {"agree": 2, "disagree": 0, "too_close_to_tell": 1}, "mean_difference": 0.0233, "mean_absolute_difference_as_percent_of_the_mean_size": 13.7, "mean_absolute_difference_in_changes_between_members_as_percent_of_their_mean_size": 56.1}, "CCSD(T) against ωB97M-V": {"on_each_member's_sign": {"agree": 2, "disagree": 0}, "on_each_pair's_order": {"agree": 0, "disagree": 0, "too_close_to_tell": 1}, "mean_difference": 0.055, "mean_absolute_difference_as_percent_of_the_mean_size": 4.9, "mean_absolute_difference_in_changes_between_members_as_percent_of_their_mean_size": null}}}, {"quantity": "the peak of the total cross section for ionisation by electrons, in Å²", "methods_and_checks": ["The binary-encounter-Bethe (BEB) model, on PySCF's Hartree–Fock orbitals with its threshold moved to DFT's ionisation energy, or on G₀W₀'s levels from ωB97X-D3(BJ). Both have core potentials beyond Ne. On 1 measured peak cross section of a transition metal's compound, BEB on Hartree–Fock's levels is off by 0.30 Å² (2.0%), but that is too few to judge."], "members": [{"member": "MoCp2H", "BEB on Hartree–Fock's levels": 27.7, "BEB on G₀W₀'s levels": 32.4}, {"member": "MoCpH2", "BEB on Hartree–Fock's levels": 16.2, "BEB on G₀W₀'s levels": 18.7}, {"member": "MoH3", "BEB on Hartree–Fock's levels": 6.81, "BEB on G₀W₀'s levels": 7.77}], "agreement": {"BEB on G₀W₀'s levels against BEB on Hartree–Fock's levels": {"on_each_member's_sign": {"agree": 3, "disagree": 0}, "on_each_pair's_order": {"agree": 3, "disagree": 0}, "mean_difference": 2.72, "mean_absolute_difference_as_percent_of_the_mean_size": 16.1, "mean_absolute_difference_in_changes_between_members_as_percent_of_their_mean_size": 17.9}}}, {"quantity": "the mean static electronic polarisability, in Å³", "methods_and_checks": ["ωB97M-V without its VV10 term, in PySCF, with all electrons in x2c-TZVPPall and diffuse functions. The polarisability is the electronic part alone, from the dipole in small static fields. The check that follows covers only the members that are marked as within it. On 16 measured polarisabilities (of hydrides, halides, three metallocenes and OsO4), ωB97M-V is off by a mean of 0.31 Å³ (3.6%), which passes the limit of 6% that was set beforehand, as do its trends."], "members": [{"member": "MoCp2H", "ωB97M-V": 20.8}, {"member": "MoCpH2", "ωB97M-V": 14.4}, {"member": "MoH3", "ωB97M-V": 7.57}]}]}